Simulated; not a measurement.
{"formula": "ScF3", "space_group": "Pm-3m", "property": "relaxed structure and ground state", "method": {"name": "r²SCAN", "program": "VASP 6.6.1", "in_general": "The crystal is relaxed with density functional theory in VASP, a plane-wave PAW code, using r²SCAN, a meta-GGA functional, with spin. DFT starts from a learned potential's guess (PET-MAD or PET-OMat) where that lies near the starting structure, and from the starting structure too where the guess goes far. A few collinear magnetic orders are tried wherever a moment survives, and the relaxation keeps the starting symmetry unless such an order lowers it. All this is at 0 K, for perfectly ordered crystals, without zero-point energy, spin–orbit coupling, a Hubbard U or long-range dispersion forces. VASP gives the energies, forces and stresses, and our own optimiser moves the atoms and the cell, with the stress corrected for the finite cutoff."}, "values": {"volume_Å3_per_atom": 16.34, "density_g_per_cm3": 2.59, "formation_energy_eV_per_atom": -4.271, "cohesive_energy_eV_per_atom": 5.9, "band_gap_eV": 6.98, "least_direct_gap_eV": 7.51, "magnetic_order": "none"}, "structure": {"cell": {"a": 4.028}, "sites": [["Sc", "1a", 0, 0, 0], ["F", "3d", 0.5, 0, 0]], "relaxed_in": "r²SCAN", "starting_structure": "a measured one from the Crystallography Open Database", "before_relaxation": {"space_group": "Pm-3m", "cell": {"a": 4.012}, "sites": [["Sc", "1a", 0, 0, 0], ["F", "3d", 0.5, 0, 0]]}}, "measured": ["Measured at 300 K: a = 4.012 Å (Hu et al., Journal of the American Chemical Society, 2014; COD 4127282). The relaxed volume is 1.2% larger."], "notes_on_the_results": {"notes": ["Relaxed ScF₃: space group Pm-3m, 4 atoms in the primitive cell, 16.34 Å³ per atom, 2.59 g/cm³", "Neighbours: Sc has 6 F at 2.01 Å [ScF₆ octahedron]. F has 2 Sc at 2.01 Å (180° apart).", "Formation energy: −4.271 eV per atom, from hcp Sc (space group P6_3/mmc, ferromagnetic in r²SCAN, unlike the real metal; the moments lower it by about 40 meV per atom) and F₂ molecules.", "Magnetism: no moments survive from a start with parallel spins.", "Band gap (r²SCAN): 6.98 eV, indirect, from R to Γ. The least direct gap is 7.51 eV, at Γ."]}, "run_times": {"this_calculation": ["VASP, r²SCAN single point, 2 runs (4 atoms): 17 s (5×5×5 k-mesh, spin-polarised, light settings) and 21 s (500 k-points) on 4 vCPUs (AMD EPYC).", "The learned potential PET-OMat, finite-difference Hessian to precondition DFT's relaxation (4 atoms): 8 s on 4 vCPUs (Intel Xeon).", "VASP, r²SCAN relaxation (4 atoms, 5×5×5 k-mesh, 2 steps): 27 s on 4 vCPUs (AMD EPYC).", "VASP, r²SCAN single point with band energies (4 atoms, 128 k-points, bands at 49 k-points): 28 s on 4 vCPUs (AMD EPYC).", "Together these used 6.7 vCPU-minutes."]}}